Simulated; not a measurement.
{"formula": "La2MgNi9", "space_group": "R3m", "property": "Bader charges", "method": {"name": "r²SCAN, with Bader's analysis of the density", "program": "our DFT code", "known_error": "In our tests on over 100 crystals, our DFT code's and VASP's mean charges of an element differed by 0.01 e in the median, and by about 0.3 e at most, in perchlorates, where our DFT code's match a calculation with all the electrons."}, "notes": ["Sites are numbered by element in the order of the structure's list, and are given only where an element's atoms differ by 0.05 e or more.", "A Bader charge is not an oxidation state: in a salt it's usually smaller, and in an alloy it also counts how the atoms share the space.", "Our own script averages the atoms' charges, and gives any maximum of the density on a bond between two like atoms of a non-metal or metalloid to those atoms.", "Electrons between the atoms, as in an electride, count as an atom's unless the density has a maximum there."], "caution": "The crystal's structure or ground state is in some doubt; see the notes after the results.", "values": {"mean_charges_e": {"La": 1.29, "Mg": 1.54, "Ni": -0.46}, "charges_of_unlike_sites_e": {"La1": 1.18, "La2": 1.39, "Ni1": -0.26, "Ni2": -0.63, "Ni3": -0.26, "Ni4": -0.44, "Ni5": -0.54}, "mean_basin_volumes_Å3": {"La": 19.3, "Mg": 6.2, "Ni": 14.1}}, "structure": {"cell": {"a": 4.972, "c": 24.035}, "sites": [["La", "3a", 0, 0, 0], ["La", "3a", 0, 0, 0.1464], ["Mg", "3a", 0, 0, 0.2805], ["Ni", "3a", 0, 0, 0.4742], ["Ni", "3a", 0, 0, 0.6404], ["Ni", "3a", 0, 0, 0.8084], ["Ni", "9b", 0.1659, 0.8341, 0.3928], ["Ni", "9b", 0.1661, 0.8339, 0.558]], "relaxed_in": "r²SCAN", "starting_structure": "a calculated one from the Materials Project"}, "ground_state": {"method": "r²SCAN", "program": "our DFT code", "energy_above_hull_meV_per_atom": 4, "magnetic_order": "ferromagnetic", "kind_of_order_is_decided_in_this_method": false}, "notes_on_the_results": {"notes": ["The remaining notes are on the crystal's structure and ground state.", "The magnetic order is undecided, since the lowest states are too close to rank with confidence. DFT often gives a metal weak moments that the real one lacks, so this one's may not be real."]}, "run_times": {"this_property": ["Our DFT code, r²SCAN single point with Bader charges (12 atoms, 512 k-points, spin-polarised): 66 s on 16 vCPUs (AMD EPYC)."]}}